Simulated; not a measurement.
{"formula": "SnBr2", "space_group": "Pnma", "property": "lattice thermal conductivity", "of": {"temperature_K": 300}, "method": {"name": "the phonons' Boltzmann equation with three-phonon, four-phonon and isotope scattering, and wave-like tunnelling between branches, on forces from r²SCAN+rVV10", "program": "The DFT code, phono3py 4.13 and FourPhonon 1.3, with our own scripts for the force constants", "known_error": "In our tests near 300 K, some in PBEsol, crystals that were too anharmonic for this method or had imaginary modes came out at 0.3 to 4 times the measured value."}, "notes": ["An element's sites are numbered in the order in which the structure lists them.", "Wavevectors q are in the reciprocal axes of the conventional cell.", "The values leave out spin–orbit coupling.", "The remaining notes are on the crystal's structure and ground state.", "The gap of a halide in r²SCAN+rVV10 is typically 25 to 35% too narrow, by our tests."], "caution": "Some of these results are doubtful; see the notes after them.", "structure": {"cell": {"a": 8.574, "b": 4.181, "c": 10.433}, "sites": [["Sn", "4c", 0.1246, 0.25, 0.1684], ["Br", "4c", 0.0118, 0.25, 0.6799], ["Br", "4c", 0.3334, 0.25, 0.4483]], "relaxed_in": "r²SCAN+rVV10", "starting_structure": "a calculated one from the Materials Project"}, "values": {"conductivity_W_per_m_K": null}, "ground_state": {"method": "r²SCAN+rVV10", "program": "dft", "energy_above_hull_meV_per_atom": 0, "magnetic_order": "none"}, "notes_on_the_results": {"notes": ["The conductivity isn't settled, since at 300 K the calculated widths of its phonons are on average 12.5% of their frequencies, and we trust this perturbation theory only up to 8%. The fitted force constants give no imaginary phonon.", "Much of the heat would pass by tunnelling between modes, which this method overestimates in a crystal of weakly bound layers, chains or molecules. The solution itself came to 0.52 W/(m K), as a mean over directions. That and the figures below may be far off, and count as no values. In our tests, crystals that were too anharmonic mostly came out at 0.4 to 0.9 times their measured conductivities, but CuI at 4 times. The force constants were fitted to the forces in 118 randomly displaced supercells, with Born charges found by perturbation theory with r²SCAN.", "By direction, the solution came to 0.32 W/(m K) along a, 0.84 along b and 0.39 along c. The lowest isn't settled, since much of it is tunnelling between modes, which this method overestimates across weakly bound layers or chains. The middle principal value, 0.39, may be too high, since 42% of it is tunnelling between modes, which this method overestimates across weakly bound chains or molecules.", "The heat capacity is 1.31 MJ/(m³ K). In displacements as large as classical thermal motion's, the cubic forces are 24% of the harmonic ones. The strongest bonds set that figure, which says little of a loosely held atom. Over all the modes, most of which carry little heat, the phonons' widths are on average 12.5% of their frequencies. Four-phonon collisions make 16% of the scattering of those that carry the heat.", "Half of the heat is carried by phonons below 21 cm⁻¹, and nine tenths below 66, in a spectrum that reaches 183. Half is carried by free paths of over 8.6 nm, in modes that hold 1.0% of the heat capacity. Half is carried by phonons that are faster than 1.3 km/s, and half by those that live longer than 6.6 ps. These medians follow whichever modes still carry the heat, so more scattering can raise them.", "By frequency, in steps of 20 cm⁻¹ from zero, the shares of the heat are 47, 32, 9, 4, 2 and 1%, with 4% above 120. By branch, counted from the lowest at each wavevector, the first 6 carry 23, 22, 24, 6, 2 and 1%, and the other 30 together 21%.", "These are the 8 modes with the largest shares of the heat on this mesh of 735 wavevectors, each with its number of equivalent wavevectors, its frequency, speed and lifetime, and their joint share: branch 3 at q = (0, 1/15, 0), ×2, 14 cm⁻¹, 2.5 km/s, 26 ps, 3.0%; branch 3 at q = (0, 1/15, 1/7), ×4, 17 cm⁻¹, 2.4 km/s, 14 ps, 2.3%; branch 2 at q = (1/7, 1/15, 1/7), ×8, 13 cm⁻¹, 1.4 km/s, 20 ps, 2.1%; branch 3 at q = (1/7, 1/15, 0), ×4, 17 cm⁻¹, 2.3 km/s, 12 ps, 1.9%; branch 3 at q = (1/7, 1/15, 1/7), ×8, 21 cm⁻¹, 2.0 km/s, 7.5 ps, 1.7%; branch 3 at q = (1/7, 0, 0), ×2, 11 cm⁻¹, 1.9 km/s, 23 ps, 1.6%; branch 3 at q = (1/7, 0, 1/7), ×4, 17 cm⁻¹, 2.2 km/s, 12 ps, 1.6%; branch 1 at q = (0, 0, 1/7), ×2, 7 cm⁻¹, 1.4 km/s, 58 ps, 1.6%. The modes nearest Γ also stand for the longer waves that the mesh misses, so their shares, and those of the lowest frequencies, depend on the mesh. The four-phonon rates are sampled at random, so the lifetime and share of a mode that is scattered mostly that way can be far off.", "It would be 13% higher without four-phonon scattering, the same with one isotope of each element, and 1% lower by relaxation times, which treat every collision as resisting the flow. Tunnelling between modes gives 36% of it, or 0.19 W/(m K), which is left out of the shares of the heat above. Our own correction for the longest sound waves, which phono3py's mesh samples poorly, gives 8% of the conductivity. In grains of 100 nm, whose walls scatter every phonon, it is 0.47 W/(m K), or 90% as much. That includes 0.19 W/(m K) of tunnelling, which was calculated again with the walls' scattering added to the modes' widths. Of the heat in those grains, tunnelling aside, half is carried below 24 cm⁻¹ and nine tenths below 73, and the lowest three branches carry 65%. Tunnelling isn't calculated again for the mean values without four-phonon scattering and with one isotope of each element, but is held at 0.19 W/(m K).", "By the fitted force constants, the lowest optical mode at Γ is 25 cm⁻¹, moving the atoms mostly along b, with 73% of its kinetic energy on Sn and 27% on Br (14% on Br2 and 13% on Br1); and the lowest mode of the waves that double the cell, at q = (1/2, 0, 1/2), is 18 cm⁻¹, with 51% of its kinetic energy on Br (27% on Br2 and 23% on Br1) and 49% on Sn. Under 40 cm⁻¹ the fit can be off by tens of cm⁻¹, and can hide a weak instability. A mode can be low because its atoms are heavy, so these shares needn't show which atom is held most loosely.", "At 300 K its phonons are strongly damped. Heat then also shifts their frequencies, which is left out, and can change the value by a third or more.", "A separate calculation of its harmonic spectrum, by frozen waves, found no imaginary mode at its own wavevectors."]}, "run_times": {"this_property": ["Drawing of randomly displaced supercells: 1 s on 4 vCPUs (AMD EPYC).", "r²SCAN+rVV10 single point, 4 runs: from 14 s to 15 s (both of those: 36 atoms, 4 k-points) on 4 vCPUs (AMD EPYC), summing to 57 s.", "r²SCAN+rVV10 single point, 118 runs: from 7 s (48 atoms, 4 k-points) to 27 s (60 atoms, 2×2×2 k-mesh) on 16 vCPUs (AMD EPYC), summing to 26 min.", "r²SCAN DFPT permittivity and Born charges with their ground state (12 atoms, 40 k-points, further k-points of its own for the field's response): 18 s on 16 vCPUs (AMD EPYC).", "phono3py and FourPhonon, phonon Boltzmann transport with three-phonon scattering and randomly sampled four-phonon processes, after a fit of force constants to given forces (12 atoms, 735 three-phonon q-points): 2.6 min on 16 vCPUs (Intel Xeon).", "Together these used 7.7 vCPU-hours."]}}